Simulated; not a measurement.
{"formula": "AmTi2O6", "space_group": "C2/m", "property": "electric field gradients and quadrupole couplings", "method": {"name": "r²SCAN", "program": "dft", "known_error": "In our tests on 74 crystals, none a known magnet or with a U, 83 quadrupole couplings lay typically 10% from the measured ones, but small ones can be far off, and in four salts with nearly degenerate d orbitals Fe's Mössbauer splittings were mostly 1.6 to 3 times too large."}, "notes": ["The gradients are for atoms at rest. Vzz is the tensor's principal value of largest size. A coupling is the size of eQVzz/h, for the isotope's tabulated quadrupole moment Q (Stone, IAEA, INDC(NDS)-0833, 2021). A site's number counts its element's sites in the structure's order.", "Spin–orbit coupling is left out, which can move the gradients at and beside Am. In our tests it moved some heavy elements' by next to nothing, and Bi's in Bi₂Se₃ by over half.", "The gradients are those of the magnetic state, whose order, uneven filling of the orbitals or slight distortion can give a site a gradient or an asymmetry that the structure's symmetry forbids. Where it makes a site's atoms differ, the largest is given. An NQR line leaves out the hyperfine field of that order, which would split it.", "The remaining notes are on the crystal's structure and ground state.", "Nearly all the compounds of Am from which the hull is built are copies of like elements' compounds, so a missing competing phase is likelier than usual.", "A partly filled 5f shell has several states in r²SCAN, and a calculation can end in one that is up to 0.1 eV per atom above the lowest, with another gap and another ranking of the magnetic orders. In our tests against measurement, r²SCAN bound trivalent americium too weakly, by about 0.8 eV for each Am atom, and tetravalent by 0.4. So it can make americium divalent where it really isn't.", "r²SCAN puts the filled 5f levels of americium too high and the empty ones too low, so the real gap may be much wider than r²SCAN's, as it was by 1.5 to 2 eV in our tests of three dioxides.", "r²SCAN can choose the wrong magnetic order, or give one to a crystal that really has none."], "caution": "The crystal's structure or ground state is in some doubt; see the notes after the results.", "structure": {"cell": {"a": 9.801, "b": 3.774, "c": 6.794, "beta": 118.65}, "sites": [["Am", "2a", 0, 0, 0], ["Ti", "4i", 0.18, 0, 0.615], ["O", "4i", 0.0229, 0, 0.6948], ["O", "4i", 0.2794, 0, 0.4028], ["O", "4i", 0.3504, 0, 0.8999]], "relaxed_in": "r²SCAN", "starting_structure": "a guess, made by putting other elements into another crystal's structure, with its cell estimated from like compounds, by learned potentials and a fit to DFT's volumes"}, "values": {"sites": {"Am": {"Vzz_1e21_V_per_m2": null}, "Ti": {"Vzz_1e21_V_per_m2": -0.85, "asymmetry": 0.38, "Vzz_axis": "at 24° to its shortest bond (to O)", "isotope": "49Ti", "quadrupole_coupling_size_MHz": 5.1, "highest_NQR_line_MHz": 1.08}, "O1": {"Vzz_1e21_V_per_m2": 3.02, "asymmetry": 0.08, "isotope": "17O", "quadrupole_coupling_size_MHz": 1.87, "highest_NQR_line_MHz": 0.56}, "O2": {"Vzz_1e21_V_per_m2": 1.63, "asymmetry": 0.4, "isotope": "17O", "quadrupole_coupling_size_MHz": 1.01, "highest_NQR_line_MHz": 0.295}, "O3": {"Vzz_1e21_V_per_m2": -1.24, "asymmetry": 0.6, "isotope": "17O", "quadrupole_coupling_size_MHz": 0.765, "highest_NQR_line_MHz": 0.216}}}, "ground_state": {"method": "r²SCAN", "program": "dft", "energy_above_hull_meV_per_atom": 1, "magnetic_order": "antiferromagnetic"}, "notes_on_the_results": {"notes": ["In 10²¹ V/m², Vzz comes out as +62.0 (asymmetry 0.59) at Am. That isn't given as a value, since the f shell may be partly filled, and this calculation can't be relied on for which of its orbitals are filled.", "The remaining notes are on the crystal's structure and ground state.", "The ground state's moments on americium are the spins alone, without the orbital moments that spin–orbit coupling brings. The real moments on americium, and their order, may be quite different, or they may vanish."]}, "run_times": {"this_property": ["r²SCAN single point with electric field gradients (18 atoms, 200 k-points, spin-polarised): 29 s on 16 vCPUs (Intel Xeon)."]}}